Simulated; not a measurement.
{"material": "amorphous SiO₂/largely crystalline HfO₂ with an oxide layer of 75% Zr and 25% Lu", "family": "dipole layers between amorphous silica and largely crystalline hafnia", "design": {"dopant": "Zr", "codopant": "Lu", "share": 25}, "added_cations_1e14_per_cm2": {"Lu": 1.81, "Zr": 5.44}, "method": "Learned potentials made this structure. NEP89 quenched the two films, and PET-MAD relaxed them, and then, with every mass set to 25 u, melted the middle of the stack at 5000 K, held it at 3200 K for 4.5 ps, cooled it to 1400 K in 9 ps and then to 100 K, and relaxed it. r²SCAN at 500 eV (PAW, Γ point, dipole correction) then relaxed it for up to 12 steps, towards 0.12 eV/Å. Atoms tagged 0 stayed where the potentials put them, and those tagged 2 moved as one body. The undoped stacks' and crystalline oxides' values were calculated beforehand in the DFT code, with the same PAW files. A threshold shift is the vacuum step of a blank, which is the same stack with a layer of HfO₂, less this stack's.", "check_against_measurements": "This method missed its check: for six elements, differences between mean shifts were 0.32 V off, where 0.25 was allowed and predicting no change gives 0.44. That supports a large change's direction, and not its size. The other quantities are unchecked. No measured shift was compared for Lu. No measured shift was compared for Zr.", "limits": "There is no silicon channel, gate metal or fixed charge, and the layer was put at the interface by hand. The potentials have no explicit long-range electrostatics. PET-MAD's energies favour large dipoles more than r²SCAN's do, so it probably exaggerates differences between layers. The slab's free faces can set its gap. The melt's height is fixed by an assumed volume for each oxide, which the added thickness mostly repeats.", "note": "This is one small glass. Its step scatters from glass to glass by 0.6 to 1.2 V, depending on the layer, so only the mean of many is a prediction. A state's shares are as the DFT code divides it among the atoms, and another division would give other shares.", "zero_of_the_shifts": "The blank only adds HfO₂ to HfO₂, which should shift nothing, yet its vacuum step lies 0.26 ± 0.05 V from that of the stack with no layer, for an unknown cause. So the zero of these shifts is unsure by about that much, and those from the blank were mostly more negative than the measured ones. This layer's mean shift is negative from the blank and positive from the stack with no layer, so the calculation doesn't show which way it moves a threshold.", "threshold_shift_of_all_cells_V": {"mean": -0.093, "standard_error": 0.061, "cells": 127, "mean_from_the_stack_with_no_layer": 0.165}, "r2SCAN": {"vacuum_step_hafnia_less_silica_eV": -1.603, "slab_gap_eV": 4.213, "highest_filled_state_shares": {"O": 0.88, "Si": 0.0, "Hf": 0.05, "Zr": 0.0, "Lu": 0.06}, "lowest_empty_state_shares": {"O": 0.34, "Si": 0.0, "Hf": 0.17, "Zr": 0.48, "Lu": 0.01}, "threshold_shift_V": -0.783, "largest_force_left_eV_per_angstrom": 0.074, "dopants": {"Lu": {"effective_coordination_number": 6.11, "oxygen_bond_angstrom": 2.235, "share_of_its_oxygens_on_Si": 0.09, "share_of_its_oxygens_on_Hf": 1.0}, "Zr": {"effective_coordination_number": 5.09, "oxygen_bond_angstrom": 2.067, "share_of_its_oxygens_on_Si": 0.35, "share_of_its_oxygens_on_Hf": 0.65}}, "Si_O_Si_bridges": 43, "oxygens_on_one_Si": 10, "O_O_bonds": 0}, "structure_from_the_learned_potentials": {"cell_angstrom": [10.5, 10.5, 29.0], "elements": "O Si Si Si O O O Si O O O Si Si O Si O Si Si Si O Si O O Si O O O Si Si O O O O O Si O O Si O O Si O O O O Si O O Si O O O O Si O Si O O O Si Si O O Si O O O O O O O O Hf O O Hf O O O O Hf O O Hf Hf O Hf O O O Hf O Hf O O O O O Hf O Hf O O O Hf O O Hf O O Hf Hf O O Hf O O O O Hf Hf O O O O Hf O Hf O O Hf O O O Hf O O O Hf O Hf O O Hf Zr Lu O O Zr O Zr O O Lu O O O O O Zr O O O Zr O O Zr", "tags": "11100011111001000110111001011001110001011000001100101011000001110010000121212211121221122211111221212111221211112122221122111122221211222222112111111111111111111111111", "positions_angstrom": [[4.018, 5.218, 15.433], [4.419, 2.354, 11.082], [6.379, 7.426, 9.255], [1.159, 3.825, 6.066], [6.919, 7.622, 6.082], [6.469, 1.469, 6.303], [10.366, 4.025, 9.944], [10.497, 4.259, 11.545], [6.922, 4.895, 12.244], [9.435, 9.714, 12.993], [3.596, 9.374, 11.515], [8.874, 3.632, 6.392], [10.361, 4.846, 8.567], [3.956, 4.853, 12.734], [3.841, 4.795, 5.87], [1.033, 4.197, 7.653], [7.846, 0.888, 6.981], [8.187, 0.943, 10.139], [4.408, 9.804, 10.173], [4.77, 3.497, 5.471], [7.897, 6.116, 11.587], [9.791, 0.95, 10.06], [1.833, 0.182, 13.333], [8.081, 8.376, 6.966], [1.217, 0.791, 8.303], [9.354, 5.426, 11.765], [1.856, 8.238, 7.484], [5.926, 8.744, 14.549], [0.456, 0.004, 9.487], [8.982, 2.022, 6.685], [10.392, 9.069, 8.936], [5.332, 7.39, 13.82], [7.696, 10.19, 11.073], [7.959, 7.617, 12.194], [2.26, 1.358, 7.2], [3.602, 4.779, 7.469], [3.718, 9.927, 8.693], [7.121, 3.15, 12.155], [2.317, 4.683, 5.278], [7.75, 2.393, 10.836], [2.651, 3.944, 12.616], [7.567, 8.204, 8.525], [1.594, 2.268, 6.051], [10.159, 4.002, 5.44], [4.715, 6.122, 5.548], [6.066, 3.047, 6.354], [5.49, 8.567, 10.024], [4.789, 0.888, 10.464], [0.318, 7.854, 7.959], [0.245, 6.421, 8.733], [1.401, 10.234, 10.739], [8.157, 9.908, 6.424], [4.277, 1.849, 16.02], [4.162, 3.597, 8.412], [1.494, 4.806, 11.869], [8.012, 9.275, 12.406], [7.372, 3.883, 5.83], [3.384, 2.216, 8.012], [7.768, 0.681, 8.566], [3.17, 9.232, 7.317], [5.41, 7.195, 6.558], [4.295, 3.598, 10.009], [7.117, 6.313, 10.178], [2.078, 9.614, 12.068], [5.585, 6.609, 8.073], [2.811, 0.039, 6.424], [3.0, 2.507, 11.863], [9.612, 7.793, 6.838], [8.996, 4.578, 7.714], [4.389, 8.449, 6.626], [5.712, 3.369, 7.926], [6.821, 9.545, 13.473], [4.173, 10.421, 23.294], [4.195, 8.658, 19.682], [5.645, 10.422, 21.909], [3.126, 0.022, 19.516], [2.88, 8.678, 23.666], [8.165, 6.92, 21.714], [1.882, 1.619, 15.748], [6.879, 10.391, 18.091], [0.265, 1.407, 17.139], [8.168, 3.421, 21.716], [9.518, 8.651, 20.001], [4.173, 3.421, 23.296], [6.757, 5.174, 22.2], [6.978, 8.59, 19.99], [0.301, 4.648, 18.044], [5.64, 6.922, 21.906], [0.074, 1.671, 23.717], [0.073, 8.672, 23.719], [8.209, 3.466, 15.434], [9.632, 7.48, 14.983], [8.191, 3.523, 19.588], [7.432, 1.672, 20.06], [9.464, 5.24, 19.497], [2.919, 10.422, 21.708], [5.321, 8.67, 23.722], [7.23, 2.106, 16.212], [9.425, 3.421, 23.297], [1.735, 10.424, 17.846], [1.506, 5.176, 22.195], [4.302, 1.68, 19.453], [9.722, 2.881, 18.367], [7.074, 5.268, 15.17], [1.51, 1.673, 22.193], [0.389, 6.924, 21.904], [4.256, 6.812, 17.754], [6.76, 1.671, 22.202], [6.96, 6.686, 18.011], [1.682, 3.001, 17.817], [8.341, 6.957, 19.586], [5.554, 5.198, 18.504], [5.645, 3.422, 21.91], [1.651, 4.996, 19.757], [1.509, 8.674, 22.192], [0.394, 10.423, 21.903], [0.071, 5.173, 23.719], [5.318, 5.173, 23.722], [7.868, 2.901, 13.531], [2.989, 3.312, 19.562], [9.423, 6.922, 23.296], [8.171, 10.415, 21.716], [6.974, 5.246, 20.114], [9.202, 4.973, 16.683], [4.118, 3.845, 17.811], [8.159, 10.308, 19.578], [2.917, 3.424, 21.712], [9.428, 10.419, 23.296], [8.131, 5.174, 23.67], [8.134, 1.674, 23.671], [8.288, 6.755, 16.205], [2.877, 5.178, 23.666], [9.703, 0.075, 18.274], [4.218, 5.267, 19.95], [6.758, 8.672, 22.2], [2.913, 6.931, 21.71], [0.392, 3.424, 21.904], [2.881, 1.674, 23.665], [4.17, 6.923, 23.295], [5.321, 1.671, 23.722], [3.062, 7.002, 19.607], [9.4, 7.5, 17.794], [8.131, 8.671, 23.672], [2.966, 3.403, 16.116], [0.663, 1.788, 13.986], [5.729, 8.637, 18.082], [6.737, 8.21, 15.869], [6.728, 3.594, 18.247], [0.293, 8.909, 14.293], [0.022, 0.094, 15.436], [2.75, 6.736, 16.332], [1.83, 1.644, 20.108], [2.131, 3.404, 14.082], [5.735, 1.681, 17.629], [1.414, 8.298, 12.697], [5.575, 2.689, 12.172], [4.244, 10.215, 17.661], [10.073, 2.629, 15.533], [1.705, 8.739, 20.069], [0.36, 8.814, 18.514], [2.129, 8.502, 15.588], [1.685, 7.188, 18.058], [1.588, 5.132, 16.44], [3.192, 10.486, 16.0], [4.677, 9.637, 15.006], [10.399, 2.918, 12.461], [5.38, 5.487, 13.957]]}, "structure_after_r2SCAN": {"cell_angstrom": [10.5, 10.5, 29.0], "elements": "O Si Si Si O O O Si O O O Si Si O Si O Si Si Si O Si O O Si O O O Si Si O O O O O Si O O Si O O Si O O O O Si O O Si O O O O Si O Si O O O Si Si O O Si O O O O O O O O Hf O O Hf O O O O Hf O O Hf Hf O Hf O O O Hf O Hf O O O O O Hf O Hf O O O Hf O O Hf O O Hf Hf O O Hf O O O O Hf Hf O O O O Hf O Hf O O Hf O O O Hf O O O Hf O Hf O O Hf Zr Lu O O Zr O Zr O O Lu O O O O O Zr O O O Zr O O Zr", "tags": "11100011111001000110111001011001110001011000001100101011000001110010000121212211121221122211111221212111221211112122221122111122221211222222112111111111111111111111111", "positions_angstrom": [[3.845, 5.162, 15.287], [4.387, 2.312, 11.043], [6.374, 7.424, 9.245], [1.159, 3.825, 6.066], [6.919, 7.622, 6.082], [6.469, 1.469, 6.303], [10.298, 3.99, 9.912], [10.403, 4.195, 11.508], [6.839, 4.857, 12.177], [9.377, 9.728, 12.891], [3.573, 9.347, 11.506], [8.874, 3.632, 6.392], [10.361, 4.846, 8.567], [3.845, 4.75, 12.615], [3.841, 4.795, 5.87], [1.033, 4.197, 7.653], [7.846, 0.888, 6.981], [8.167, 0.933, 10.126], [4.401, 9.78, 10.17], [4.77, 3.497, 5.471], [7.838, 6.082, 11.556], [9.772, 0.939, 10.071], [1.806, 0.092, 13.352], [8.081, 8.376, 6.966], [1.217, 0.791, 8.303], [9.277, 5.366, 11.757], [1.856, 8.238, 7.484], [5.768, 8.668, 14.365], [0.446, 0.01, 9.484], [8.982, 2.022, 6.685], [10.392, 9.069, 8.936], [5.243, 7.318, 13.579], [7.635, 10.173, 11.016], [7.93, 7.594, 12.137], [2.26, 1.358, 7.2], [3.602, 4.779, 7.469], [3.718, 9.927, 8.693], [7.048, 3.122, 12.106], [2.317, 4.683, 5.278], [7.689, 2.378, 10.794], [2.544, 3.835, 12.512], [7.567, 8.204, 8.525], [1.594, 2.268, 6.051], [10.159, 4.002, 5.44], [4.715, 6.122, 5.548], [6.066, 3.047, 6.354], [5.482, 8.547, 10.026], [4.799, 0.857, 10.446], [0.318, 7.854, 7.959], [0.245, 6.421, 8.733], [1.392, 10.249, 10.742], [8.157, 9.908, 6.424], [4.108, 1.766, 15.824], [4.162, 3.597, 8.412], [1.396, 4.742, 11.818], [7.949, 9.253, 12.336], [7.372, 3.883, 5.83], [3.384, 2.216, 8.012], [7.768, 0.681, 8.566], [3.17, 9.232, 7.317], [5.41, 7.195, 6.558], [4.308, 3.59, 10.007], [7.09, 6.282, 10.141], [2.051, 9.571, 12.046], [5.585, 6.609, 8.073], [2.811, 0.039, 6.424], [2.924, 2.421, 11.743], [9.612, 7.793, 6.838], [8.996, 4.578, 7.714], [4.389, 8.449, 6.626], [5.712, 3.369, 7.926], [6.748, 9.506, 13.392], [3.957, 10.317, 23.105], [3.971, 8.561, 19.495], [5.43, 10.318, 21.72], [2.922, -0.089, 19.318], [2.665, 8.575, 23.477], [7.95, 6.817, 21.526], [1.698, 1.541, 15.643], [6.685, 10.272, 17.906], [0.089, 1.317, 17.034], [7.953, 3.318, 21.527], [9.31, 8.549, 19.831], [3.957, 3.318, 23.108], [6.541, 5.071, 22.011], [6.758, 8.489, 19.809], [0.133, 4.583, 17.891], [5.424, 6.819, 21.718], [-0.142, 1.567, 23.528], [-0.142, 8.569, 23.53], [8.048, 3.368, 15.391], [9.431, 7.405, 14.817], [7.987, 3.435, 19.394], [7.218, 1.582, 19.853], [9.253, 5.162, 19.316], [2.704, 10.319, 21.519], [5.105, 8.567, 23.533], [7.117, 1.915, 16.066], [9.209, 3.318, 23.108], [1.535, 10.315, 17.688], [1.291, 5.072, 22.006], [4.095, 1.573, 19.261], [9.532, 2.812, 18.201], [6.877, 5.151, 15.086], [1.294, 1.57, 22.004], [0.173, 6.821, 21.715], [4.035, 6.708, 17.593], [6.544, 1.568, 22.013], [6.752, 6.588, 17.831], [1.498, 2.926, 17.677], [8.131, 6.867, 19.409], [5.353, 5.104, 18.324], [5.429, 3.319, 21.721], [1.454, 4.906, 19.608], [1.294, 8.57, 22.003], [0.178, 10.32, 21.714], [-0.144, 5.069, 23.53], [5.103, 5.069, 23.534], [7.808, 2.875, 13.471], [2.793, 3.2, 19.39], [9.207, 6.819, 23.107], [7.955, 10.312, 21.527], [6.758, 5.137, 19.926], [9.045, 4.918, 16.535], [3.932, 3.746, 17.65], [7.944, 10.21, 19.397], [2.702, 3.32, 21.524], [9.212, 10.316, 23.107], [7.916, 5.071, 23.481], [7.918, 1.57, 23.482], [8.085, 6.669, 16.046], [2.662, 5.074, 23.477], [9.508, -0.006, 18.143], [4.022, 5.174, 19.778], [6.543, 8.568, 22.011], [2.698, 6.828, 21.521], [0.177, 3.321, 21.715], [2.666, 1.571, 23.476], [3.954, 6.82, 23.106], [5.106, 1.568, 23.533], [2.845, 6.892, 19.428], [9.169, 7.438, 17.618], [7.916, 8.568, 23.484], [2.792, 3.308, 15.966], [0.487, 1.677, 13.899], [5.518, 8.532, 17.896], [6.516, 8.113, 15.713], [6.572, 3.529, 17.999], [0.163, 8.803, 14.19], [-0.129, -0.02, 15.335], [2.546, 6.622, 16.166], [1.618, 1.538, 19.917], [2.005, 3.277, 13.955], [5.56, 1.568, 17.436], [1.332, 8.249, 12.603], [5.51, 2.643, 12.176], [4.046, 10.111, 17.445], [9.922, 2.54, 15.423], [1.489, 8.631, 19.882], [0.146, 8.718, 18.34], [1.945, 8.408, 15.466], [1.44, 7.039, 17.892], [1.399, 5.015, 16.258], [3.01, 10.405, 15.768], [4.485, 9.539, 14.764], [10.29, 2.831, 12.374], [5.238, 5.42, 13.828]]}, "run_times": ["melt and quench of 2 cells with the learned potential PET-MAD, 64 runs (167 atoms): 2,313 to 8,141 s each on 4 vCPUs (AMD EPYC, Intel Xeon).", "r²SCAN relaxation, 128 runs (167 atoms): 123 to 738 s each on 16 vCPUs (AMD EPYC, Intel Xeon).", "HSE06 single point, 4 runs (167 atoms): 659 to 696 s each on 16 vCPUs (AMD EPYC)."]}